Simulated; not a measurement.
{"formula": "Sr2U3S8", "space_group": "C2/m", "property": "orbital make-up of the electronic states", "method": {"name": "r²SCAN+rVV10, with Löwdin's projections of the states", "program": "our DFT code", "known_error": "In our tests on 61 crystals, our DFT code and VASP agreed within 0.05 eV on a centre and 1 point on a share nine times in ten, but another choice of orbitals often changes a share by 10 to 60% of itself, and typically moves a centre by 0.1 eV, or by 0.3 for an early metal's d and 0.7 for a metal's p."}, "notes": ["Our DFT code projects the states on free atoms' orbitals, made orthogonal by Löwdin's method, and our own script averages over energy, so counts and shares are approximate.", "A shell's centre is the mean energy of the middle 80% of its filled states, over all its element's atoms, and its marks are the means around their 10% and 90% points. Its count includes its share of the bonds, so a formally empty shell has one too.", "Energies are from the Fermi level, and states are counted down to −12 eV, or −17 for U 6d and S 3p. A shell may have gaps between its marks, so its centre is a mean and needn't be a level. Weight in a distant band can pull a mark far out, and the centre too.", "In reality the 5f states of U are much changed by spin–orbit coupling and by correlation, which are left out, so their figures are only a rough guide.", "Densities of states are of both spins, and are converged to about 5%, except beside narrow peaks and in dips. Those at the Fermi level are averaged over about 0.1 eV, so beside a steep edge they take in its tail.", "The rest of the states lies in shells that aren't named, such as most elements' outer s, or in no orbital, as between the atoms. Most metals' empty p shells aren't projected on, so their neighbours' counts and shares take in part of that weight.", "The empty d shell of Sr is projected on for the shares, and not for the counts.", "The d shells of Sr and U are wide enough to take in part of the neighbours' states, so their weight in the filled states and at the Fermi level can be too high.", "The remaining notes are on the crystal's structure and ground state.", "A partly filled 5f shell has several states in r²SCAN, and a calculation can end in one that is up to 0.1 eV per atom above the lowest, with another gap and another ranking of the magnetic orders.", "The ground state's moments on uranium are the spins alone, without the orbital moments that spin–orbit coupling brings. The real moments on uranium, and their order, may be quite different, or they may vanish.", "r²SCAN puts the filled 5f levels of uranium too high and the empty ones too low, which can close a gap, and then makes its magnetic order unreliable.", "r²SCAN+rVV10 can give a metal moments that are too large, or that the real one lacks, and can choose the wrong order."], "caution": "The crystal's structure or ground state is in some doubt; see the notes after the results.", "structure": {"cell": {"a": 14.219, "b": 8.151, "c": 6.903, "beta": 110.35}, "sites": [["Sr", "4i", 0.2732, 0, 0.844], ["U", "2a", 0, 0, 0], ["U", "4h", 0, 0.259, 0.5], ["S", "4i", 0.1062, 0, 0.4152], ["S", "4i", 0.3874, 0, 0.5559], ["S", "8j", 0.1133, 0.2252, 0.9011]], "relaxed_in": "r²SCAN+rVV10", "starting_structure": "a calculated one from the Alexandria database"}, "values": {"filled_shells": {"U 6d": {"electrons_per_atom": 2.3, "centre_eV": null, "lower_mark_eV": null, "upper_mark_eV": -2.6}, "U 5f": {"electrons_per_atom": 2.9, "centre_eV": -1.06, "lower_mark_eV": -2.9, "upper_mark_eV": -0.2}, "S 3p": {"electrons_per_atom": 4.6, "centre_eV": -3.08, "lower_mark_eV": -4.3, "upper_mark_eV": -2.1}}, "states_at_the_fermi_level_per_eV_per_atom": 0.3, "mean_states_per_eV_per_atom_in_ranges_from_the_fermi_level": {"−1.5 to 0 eV": 0.31, "−0.3 to 0 eV": 0.58, "0 to 0.3 eV": 0.28, "0 to 1.5 eV": 0.74}, "shares_at_the_fermi_level_percent": {"U 5f": 82, "U 6d": 9, "S 3p": 6, "Sr 4d": 1, "the rest": 2}, "states_at_the_fermi_level_per_eV_per_atom_of_its_element": {"Sr 4d": 0.017, "U 6d": 0.12, "U 5f": 1.08, "S 3p": 0.028}}, "ground_state": {"method": "r²SCAN+rVV10", "program": "our DFT code", "energy_above_hull_meV_per_atom": 98, "magnetic_order": "ferromagnetic", "kind_of_order_is_decided_in_this_method": false}, "notes_on_the_results": {"notes": ["Part of U 6d lies far down, among the s bands, which pull its lower mark down to −12.9 eV, and can pull its centre too, which comes out at −5.05 eV, so neither is given as a value.", "Within 1.5 eV of the Fermi level the density of states, per eV and atom and averaged over about 0.1 eV, is highest (2.57) at the upper end of that range. Unaveraged, it is under 0.002, as in a gap or a very light band, from about −1.73 to −0.78 eV.", "The remaining notes are on the crystal's structure and ground state.", "The magnetic order is undecided, since the lowest states are too close to rank with confidence."]}, "run_times": {"this_property": ["Our DFT code, r²SCAN+rVV10 single point with density of states, 2 runs (13 atoms, 6×6×6 k-mesh, 10×10×10 k-mesh for the density of states, spin-polarised): 3.7 to 6.4 min each on 16 vCPUs (Intel Xeon).", "Of these, the runs added for the analysis of the shells (methods run: r²SCAN+rVV10) used 59 vCPU-minutes.", "Of these, the runs added for the analysis of the Fermi level (methods run: r²SCAN+rVV10) used 1.7 vCPU-hours.", "A calculation may also rest on runs that weren't added for it."]}}